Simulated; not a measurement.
{"formula": "Cs2AgF4", "space_group": "Cmce", "property": "effective masses", "method": {"name": "r²SCAN without spin–orbit coupling or phonons, as the bare bands' conductivity masses, averaged over each edge's carriers at 300 K", "program": "The DFT code and BoltzTraP2 26.3.1", "known_error": "We have no test on magnets, whose masses depend strongly on the functional."}, "notes": ["A carrier's mass is the harmonic mean over directions.", "The distance to the next band is the least at one k-point, among the states within 0.1 eV of the edge.", "A density-of-states mass is that of one band with both spins which would hold as many carriers.", "The moments are held in their order, which a real crystal may have lost at 300 K. Another order, even of nearly the same energy, can halve or double a heavy mass.", "Values are capped at 50 mₑ. A heavier mass is only rough, and the interpolation's noise can make it far too light.", "Coordinates of k are in the reciprocal axes of the conventional cell.", "The remaining notes are on the crystal's structure and ground state.", "r²SCAN can choose the wrong magnetic order, or give one to a crystal that really has none."], "caution": "Some of these results are doubtful; see the notes after them.", "structure": {"cell": {"a": 14.309, "b": 6.45, "c": 6.45}, "sites": [["Cs", "8d", 0.3571, 0, 0], ["Ag", "4a", 0, 0, 0], ["F", "8d", 0.1491, 0, 0], ["F", "8f", 0, 0.2307, 0.2307]], "relaxed_in": "r²SCAN", "starting_structure": "a calculated one from the Materials Project"}, "values": {"electron_mass_mₑ": 2.5, "electron_masses_by_direction_mₑ": {"along c": 1.7, "along b": 1.7, "along a": "over 50"}, "electron_density_of_states_mass_mₑ": 9.7, "effective_density_of_conduction_states_at_300_K_per_cm3": 7.6e+20, "conduction_bottom_at": "zone-boundary point k = (1, 0, 0.5)", "distance_to_the_next_conduction_band_of_its_spin_eV": 0.0, "distance_to_the_conduction_bottom_of_the_other_spin_eV": 3.45, "hole_mass_mₑ": 1.3, "hole_masses_by_direction_mₑ": {"along b": 0.89, "along c": 0.89, "along a": "over 50"}, "hole_density_of_states_mass_mₑ": 1.8, "effective_density_of_valence_states_at_300_K_per_cm3": 5.9e+19, "valence_top_at": "Γ", "distance_to_the_next_valence_band_of_its_spin_eV": 0.25, "distance_to_the_valence_top_of_the_other_spin_eV": 0.5}, "ground_state": {"method": "r²SCAN", "program": "dft", "energy_above_hull_meV_per_atom": 0, "magnetic_order": "ferromagnetic", "kind_of_order_is_decided_in_this_method": false}, "notes_on_the_results": {"notes": ["Electrons, whose edge lies at the zone-boundary point k = (1, 0, 0.5): 1.67 mₑ along c, 1.70 along b and 79 along a, with a harmonic mean of 2.50. Their density-of-states mass, that of one band with both spins which would hold as many carriers as all their valleys do, is 9.70 mₑ. Two bands of one spin meet at the edge. The other spin's edge lies about 3.45 eV higher.", "Holes, whose edge lies at Γ: 0.89 mₑ along b, 0.89 along c and 510 along a, with a harmonic mean of 1.33. Their density-of-states mass, that of one band with both spins which would hold as many carriers as all their valleys do, is 1.77 mₑ. At the edge's own wavevector, the next band of its spin lies 0.33 eV lower. Among the states within 0.1 eV of the edge, that vertical distance falls to about 0.25 eV. The other spin's edge lies about 0.50 eV lower.", "The gap of these bands, 0.76 eV, is well under HSE06's, 2.42, so their edges may be other states than the real ones, or have other shapes.", "The remaining notes are on the crystal's structure and ground state.", "The magnetic order is undecided, since the lowest states are too close to rank with confidence.", "Without a U, the gap in r²SCAN of a compound with moments on an open d shell can be several times too narrow."]}, "run_times": {"this_property": ["r²SCAN single point with band energies, 7 runs (14 atoms, 128 k-points, spin-polarised): from 9 s (bands at 2 k-points) to 64 s (bands at 257 k-points) on 16 vCPUs, summing to 3.9 min.", "BoltzTraP2, band interpolation and Boltzmann transport (14 atoms, 4 bands, 670 irreducible k-points): 14 s on 4 vCPUs (AMD EPYC).", "Together these used 64 vCPU-minutes."]}}